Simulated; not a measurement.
{"formula": "Ba4HfTi3O12", "space_group": "I4mm", "property": "core-level shift in X-ray photoemission", "of": {"line": "Hf 4f", "reference": "hafnium, in space group 194"}, "method": {"name": "r²SCAN without spin–orbit coupling, with a core electron taken out of one atom in a supercell of 80 atoms, and the valence electrons relaxed (ΔSCF). Our own script subtracts the reference crystal's result", "program": "VASP 6.6.1, with our DFT code and pydefect 0.10.1 for a charged supercell's images", "known_error": "In our tests on 16 lines of oxides with a gap, 11 shifts were 0.4 to 1.5 eV above the measured ones, by 1.1 on average, and the others, which were Ti's and those of the narrow-gap Bi₂O₂Se, were up to 0.8 below them."}, "notes": ["The hole leaves the supercell charged. The screening part includes a correction of +0.39 eV for its periodic images, with the electrons' permittivity of 5.0 to 5.4 that our DFT code gives in r²SCAN.", "Counted from the valence band's top, as the known error's measurements of such crystals are too, a shift tells as much of that top as of the atom's charge. Counted from the Fermi level, as most spectra are, the line would lie higher by up to that top's real distance from the conduction band. The top is r²SCAN's, whose error differs between kinds of state, so a small shift between two crystals with unlike tops may be the functional's.", "A positive shift is a higher binding energy than the reference's. The initial-state part is from the level's depth in the ground state, and the screening part is positive where the hole is screened less well than in the reference. Satellites, vibrations and surfaces are left out.", "The level's depth is from the crystal's own cell, and the screening part from two runs of the supercell with the same settings, with the hole and without. There the hole's atom is a species of its own, and the others may have softer PAW files.", "The reference was calculated at its measured structure.", "The remaining notes are on the crystal's structure and ground state.", "The gap in r²SCAN is typically 20 to 30% too narrow, by our tests."], "structure": {"cell": {"a": 8.061, "c": 8.185}, "sites": [["Ba", "8c", 0.2493, 0.2493, 0], ["Hf", "2a", 0, 0, 0.2527], ["Ti", "2a", 0, 0, 0.7507], ["Ti", "4b", 0, 0.5, 0.2377], ["O", "2a", 0, 0, 0.0001], ["O", "2a", 0, 0, 0.5129], ["O", "4b", 0, 0.5, 0.0154], ["O", "8d", 0.2496, 0, 0.7557], ["O", "8d", 0.2574, 0, 0.2584]], "relaxed_in": "r²SCAN", "starting_structure": "an ordered model of a disordered alloy, made by putting other elements into a structure from the Materials Project or the Crystallography Open Database and relaxing it with the learned potential PET-OMat"}, "values": {"binding_energy_from_the_valence_band_top_eV": 13.93, "binding_energy_shift_eV": -0.27, "initial_state_part_eV": -2.02, "screening_part_eV": 1.75, "counted_from": "the valence band's top", "reference_counted_from": "the Fermi level"}, "ground_state": {"method": "r²SCAN", "program": "our DFT code", "energy_above_hull_meV_per_atom": 8, "magnetic_order": "none"}, "run_times": {"this_property": ["Our DFT code, r²SCAN DFPT permittivity and Born charges with their ground state (20 atoms, 4×4×4 k-mesh, further k-points of its own for the field's response): 19 s on 16 vCPUs (AMD EPYC).", "pydefect, image-charge correction: 2 s on 4 vCPUs (AMD EPYC).", "Its runs, timed or not, include those on its reference."]}}